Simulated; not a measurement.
{"formula": "MgAl10O16", "space_group": "R3m", "property": "second-order optical susceptibility", "method": {"name": "r²SCAN perturbation theory to third order, for the electrons at low frequency with the ions held", "program": "The DFT code, with our own scripts for the figures over directions", "known_error": "In our tests on 17 crystals with gaps over 1.5 eV in r²SCAN, a main entry was typically 15% from the one measured with infrared light and at worst 3 times it, in NaNO₂, and small entries were far rougher."}, "notes": ["The response has local fields but no excitons, and keeps r²SCAN's own gap, which is about 5.6 eV on its k-mesh, though a mesh can miss the band edges.", "d is half of χ⁽²⁾, in Voigt's notation with x along a and z along c. Symmetry, and Kleinman's at low frequency, gives the entries that aren't listed, and all change sign in the inverted crystal.", "A powder's d is Kurtz and Perry's root mean square over orientations, which ignores phase matching. The largest d is a size, without its sign.", "Miller's ratio is the powder's d over the cube of the mean linear susceptibility.", "The remaining notes are on the crystal's structure and ground state.", "The gap in r²SCAN is typically 20 to 30% too narrow, by our tests."], "values": {"powder_d_pm_per_V": 0.1, "largest_d_with_pump_and_harmonic_polarised_alike_pm_per_V": 0.15, "light_polarised_for_that_d": "at θ = 64° from z and φ = −30° from x", "d_pm_per_V": {"d22": -0.1, "d31": -0.07, "d33": -0.06}, "refractive_indices_for_light_polarised": {"across c": 1.723, "along c": 1.711}, "miller_ratio_pm_per_V": 0.013}, "measured": ["Measured on MgAl10O16 (spinel, Fd-3m): refractive index 1.729 (at 589 nm, synthetic).", "Measured on MgAl10O16 (spinel, Fd-3m): refractive index 1.729 (at 589 nm, synthetic, MgO.5Al2O3)."], "structure": {"cell": {"a": 5.659, "c": 27.115}, "sites": [["Mg", "3a", 0, 0, 0.0002], ["Al", "3a", 0, 0, 0.1186], ["Al", "3a", 0, 0, 0.3121], ["Al", "3a", 0, 0, 0.5], ["Al", "3a", 0, 0, 0.6207], ["Al", "9b", 0.1613, 0.8387, 0.8894], ["Al", "9b", 0.168, 0.832, 0.3964], ["O", "3a", 0, 0, 0.1873], ["O", "3a", 0, 0, 0.4343], ["O", "3a", 0, 0, 0.6873], ["O", "3a", 0, 0, 0.9275], ["O", "9b", 0.1542, 0.8458, 0.2675], ["O", "9b", 0.1654, 0.8346, 0.7625], ["O", "9b", 0.1659, 0.8341, 0.5236], ["O", "9b", 0.1871, 0.8129, 0.0214]], "relaxed_in": "r²SCAN", "starting_structure": "a calculated one from the Materials Project"}, "ground_state": {"method": "r²SCAN", "program": "dft", "energy_above_hull_meV_per_atom": 30, "magnetic_order": "none"}, "run_times": {"this_property": ["r²SCAN DFPT Raman tensors and χ⁽²⁾ with their ground state (27 atoms, 3×3×3 k-mesh, 4×4×4 k-mesh for the density and further k-points of its own for the field's response): 49 s on 16 vCPUs (AMD EPYC)."]}}